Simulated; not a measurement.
{"formula": "Sr3GdRhO6", "space_group": "R-3c", "property": "lattice thermal conductivity", "of": {"temperature_K": 300}, "method": {"name": "the phonons' Boltzmann equation with three-phonon, four-phonon and isotope scattering but none by spins, and wave-like tunnelling between branches, on forces from r²SCAN", "program": "The DFT code, phono3py 4.13 and FourPhonon 1.3, with our own scripts for the force constants", "known_error": "In our test of r²SCAN near 300 K on 44 crystals that are bonded in three dimensions, it lay typically 13% above single crystals' measured values and 50% above polycrystals', and one in ten was off by a factor of 2. None of those was a metal or a magnet, or held hydrogen."}, "notes": ["The crystal is taken as perfectly ordered, and any mixing of its elements on one kind of site, as in a solid solution, would usually lower the conductivity, and greatly if their masses differ widely.", "The conductivity is a mean over directions, for the perfect lattice as it is at 0 K, whether or not that survives to this temperature.", "The force constants were fitted to the forces in 64 randomly displaced supercells, with Born charges found by perturbation theory with PBEsol, on the crystal as relaxed in that.", "The forces are those of the ferromagnetic state that was calculated, at 0 K. Heat that the spins carry is left out, and so is their scattering of phonons. That scattering would lower the lattice's part, above all where the spins are disordered. In our test at 300 K, MnF₂, MnO and MnTe, and NiO and Fe₂O₃ with a U, came out at 0.7 to 1.4 times their measured conductivities, but Cr₂O₃ at 3.4 times.", "The strongest bonds set the cubic forces' share, which says little of a loosely held atom.", "The carriers' medians are weighted by the heat that each mode carries, and that of the free path needn't be the product of the other two. These medians follow whichever modes still carry the heat, so more scattering can raise them.", "Branches are counted from the lowest at each wavevector.", "The phonons' mesh has 375 wavevectors, and a listed mode's share of the heat is that of all its equivalent wavevectors together. The modes nearest Γ also stand for the longer waves that the mesh misses, so their shares, and those of the lowest frequencies, depend on the mesh.", "Tunnelling between branches is in the conductivity, and is left out of the shares of the heat and of the medians.", "The heat capacity and the diffusivity too are the vibrations' alone.", "Wavevectors q are in the reciprocal axes of the conventional cell.", "The remaining notes are on the crystal's structure and ground state.", "The gap in r²SCAN is typically 20 to 30% too narrow, by our tests.", "r²SCAN can choose the wrong magnetic order, or give one to a crystal that really has none."], "caution": "The crystal's structure or ground state is in some doubt; see the notes after the results.", "structure": {"cell": {"a": 9.793, "c": 11.413}, "sites": [["Sr", "18e", 0.3697, 0, 0.25], ["Gd", "6a", 0, 0, 0.25], ["Rh", "6b", 0, 0, 0], ["O", "36f", 0.0231, 0.1805, 0.3896]], "relaxed_in": "r²SCAN", "starting_structure": "a calculated one from the Materials Project"}, "values": {"conductivity_W_per_m_K": 4.9, "conductivity_by_axis_W_per_m_K": {"a": 4.0, "b": 4.0, "c": 6.9}, "isotopically_pure_conductivity_W_per_m_K": 5.0, "conductivity_in_100_nm_grains_W_per_m_K": 3.6, "conductivity_by_axis_within_one_100_nm_grain_W_per_m_K": {"a": 2.9, "b": 2.9, "c": 4.9}, "frequency_below_which_heat_is_carried_in_100_nm_grains_cm-1": {"50%": 78, "90%": 199}, "percent_of_heat_by_the_lowest_three_branches_in_100_nm_grains": 60, "lattice_thermal_diffusivity_mm2_per_s": 2.0, "isochoric_heat_capacity_MJ_per_m3_K": 2.42, "heat_carriers": {"median_free_path_nm": 28, "median_speed_km_per_s": 2.9, "median_lifetime_ps": 8.0, "percent_of_heat_capacity_that_carries_half_the_heat": 0.93}, "frequency_below_which_heat_is_carried_cm-1": {"50%": 66, "90%": 165}, "percent_of_heat_by_frequency_cm-1": {"0 to 25": 6, "25 to 50": 30, "50 to 75": 21, "75 to 100": 20, "100 to 125": 5, "125 to 150": 5, "150 to 175": 3, "175 to 200": 2, "200 to 225": 1, "225 to 250": 2, "over 250": 4}, "percent_of_heat_by_branch": {"1": 19, "2": 24, "3": 26, "4": 5, "5": 5, "6": 1, "7 to 66": 19}, "modes_that_carry_the_most_heat": [{"branch": 3, "at": "q = (1/5, 0, 0)", "equivalent_wavevectors": 6, "frequency_cm-1": 41, "speed_km_per_s": 5.1, "lifetime_ps": 22, "percent_of_heat": 5.2}, {"branch": 3, "at": "q = (0, 0, 1/5)", "equivalent_wavevectors": 2, "frequency_cm-1": 37, "speed_km_per_s": 6.2, "lifetime_ps": 55, "percent_of_heat": 4.8}, {"branch": 2, "at": "q = (1/5, 0, 0)", "equivalent_wavevectors": 6, "frequency_cm-1": 25, "speed_km_per_s": 3.1, "lifetime_ps": 34, "percent_of_heat": 3.1}, {"branch": 1, "at": "q = (1/5, 0, 0)", "equivalent_wavevectors": 6, "frequency_cm-1": 22, "speed_km_per_s": 2.9, "lifetime_ps": 40, "percent_of_heat": 2.9}, {"branch": 3, "at": "q = (0, 1/5, 1/5)", "equivalent_wavevectors": 6, "frequency_cm-1": 53, "speed_km_per_s": 5.3, "lifetime_ps": 13, "percent_of_heat": 2.7}, {"branch": 3, "at": "q = (1/5, 0, 1/5)", "equivalent_wavevectors": 6, "frequency_cm-1": 56, "speed_km_per_s": 5.5, "lifetime_ps": 12, "percent_of_heat": 2.7}, {"branch": 2, "at": "q = (0, 1/5, 1/5)", "equivalent_wavevectors": 6, "frequency_cm-1": 32, "speed_km_per_s": 3.3, "lifetime_ps": 34, "percent_of_heat": 2.6}, {"branch": 2, "at": "q = (1/5, 0, 1/5)", "equivalent_wavevectors": 6, "frequency_cm-1": 32, "speed_km_per_s": 3.2, "lifetime_ps": 32, "percent_of_heat": 2.4}], "heat_capacity_weighted_anharmonic_linewidth_percent_of_frequency": 1.8, "cubic_forces_at_classical_thermal_displacements_percent_of_harmonic": 15, "four_phonon_percent_of_heat_carrying_phonons_scattering": 5, "tunnelling_percent_of_conductivity": 8}, "ground_state": {"method": "r²SCAN", "program": "dft", "energy_above_hull_meV_per_atom": 0, "magnetic_order": "ferromagnetic", "kind_of_order_is_decided_in_this_method": false}, "notes_on_the_results": {"notes": ["The conductivity would be 5% higher without four-phonon scattering, and unchanged in the relaxation-time approximation.", "Our own correction for the longest sound waves, which phono3py's mesh samples poorly, gives 12% of the conductivity.", "The grains' walls are taken to scatter every phonon. The conductivity in grains includes 0.40 W/(m K) of tunnelling, which was calculated again with the walls' scattering added to the modes' widths. The values by axis within one grain include tunnelling.", "Tunnelling isn't calculated again for the mean values without four-phonon scattering and with one isotope of each element, but is held at 0.40 W/(m K).", "By the fitted force constants, the lowest optical mode at Γ is 91 cm⁻¹, moving the atoms mostly perpendicular to c, with 66% of its kinetic energy on Gd and 25% on Sr; and the lowest mode of the waves that double the cell, at q = (1/2, 0, 1/2), is 65 cm⁻¹, moving the atoms mostly perpendicular to c, with 40% of its kinetic energy on Sr, 36% on Gd, 13% on O and 11% on Rh. A mode can be low because its atoms are heavy, so these shares needn't show which atom is held most loosely.", "A separate calculation of its harmonic spectrum, by frozen waves, found no imaginary mode at its own wavevectors.", "The remaining notes are on the crystal's structure and ground state.", "The magnetic order is undecided, since the lowest states are too close to rank with confidence.", "The gap depends on the order: in r²SCAN and on the same k-points, another state, with opposed spins and no net moment, has a gap that is 0.05 eV wider."]}, "run_times": {"this_property": ["Drawing of randomly displaced supercells: 2 s on 4 vCPUs (AMD EPYC).", "r²SCAN single point, 68 runs (spin-polarised): from 13 s (66 atoms, 4 k-points) to 92 s (110 atoms, 2×2×2 k-mesh) on 16 vCPUs (AMD EPYC), summing to 43 min.", "PBEsol single point, 2 runs (22 atoms, spin-polarised): 14 s (32 k-points) and 24 s (128 k-points) on 4 vCPUs (AMD EPYC).", "PBEsol relaxation (22 atoms, 32 k-points, spin-polarised, 6 steps): 10 s on 16 vCPUs (AMD EPYC).", "PBEsol single point with band energies, 3 runs (22 atoms, 128 k-points, spin-polarised): from 19 s (bands at 44 k-points) to 20 s (bands at 38 k-points) on 16 vCPUs (AMD EPYC), summing to 58 s.", "PBEsol DFPT permittivity and Born charges with their ground state (22 atoms, 54 k-points, further k-points of its own for the field's response, spin-polarised): 43 s on 16 vCPUs (AMD EPYC).", "phono3py and FourPhonon, phonon Boltzmann transport with three-phonon scattering and randomly sampled four-phonon processes, after a fit of force constants to given forces (22 atoms, 375 three-phonon q-points): 5.8 min on 16 vCPUs (AMD EPYC).", "Together these used 13 vCPU-hours."]}}